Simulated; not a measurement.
{"title": "Diffusion of Ge through ε-TaN, by Ta vacancies", "series": ["Ge in conducting nitrides, on a metal's site", "Guests in ε-TaN, on the Ta site"], "method": "Plane-wave PAW DFT in our DFT code, in a neutral periodic cell of the ideal crystal, of fixed size, at 0 K, with no zero-point energy or spin–orbit coupling. The learned potential PET-OMat-S 1.0 proposed starting structures, and gives none of the values. r²SCAN relaxed them with quicker settings: a 2×2×2 k-mesh, a smearing of 0.2 eV, coarser grids, larger cores for a host's late metals, and plane waves that fade out around 390 eV. r²SCAN's energies are single points at those structures, on a 5×4×4 mesh (interpolated from a coarser one) with that cutoff at 510 eV and a search for lower electronic and magnetic states, and are extrapolated from a smearing of 0.1 eV to none. PBEsol, RPBE and optB86b-vdW gave single points on the coarse mesh, with spin only where r²SCAN has moments and with those structures stretched to each one's own lattice, and take r²SCAN's correction for the mesh. Tantalum has 13 valence electrons.", "search": "The potential found 32 forms and tried 125 paths between them. r²SCAN then made 31 relaxations, screened the saddles that could matter by single points, and made 24 climbing-image elastic bands, from bent starts. No saddle's vibrations were calculated. The search allows one vacancy, within 6.1 Å of the guest, and at most one host atom on a wrong site, so it leaves out clusters of vacancies. This is diffusion through the perfect lattice, while in a real film grain boundaries are often much faster.", "definitions": "The migration barrier is the highest saddle of the lowest path found on which the guest can travel without end, over the defect's lowest form. The pair has to travel as a whole, so the vacancy must also get round the guest, or leave it and come back. A binding energy is positive where the two attract. The activation energies are the highest saddle over the lone guest on its site, with and without the cost of making the vacancy, and hold at low temperature while few guests are paired. But where a vacancy costs less than the binding energy, most guests on these sites are paired in equilibrium, so the one with equilibrium vacancies counts from the pair, and equals the migration barrier. Clusters aren't allowed for. A guest that prefers another sort of site has to pay that difference too. A removed host atom goes to a reservoir at either of two limits. Each is where the host meets that pure element (body-centred cubic Ta; N₂ gas) or, if that comes first, where the other element's vacancies cost nothing. Each method has its own limits, which are named as in r²SCAN. These are outer bounds, which ignore antisites, the host's other compounds and any that the guest would form. A relaxation volume is by how much the defect would swell the crystal at a fixed shape (which the bulk modulus also assumes), and directions are on the conventional cell's three axes.", "known_errors": "Against measurements, the main method's activation energies with equilibrium vacancies, taken at a pure element's chemical potential or midway between the two and not at these records' narrower limits, were 51% off on average (2.25 eV, and at worst 101% too high, for Mo in MoSi₂) for 10 cases in TiC, ZrC, NbC, NiAl, MoSi₂, TiSi₂, CoSi₂ and TiN, and 9 were too high. That misses our mark for the values. The other functionals erred alike. The cell's size and the search's limits explain a part. The rest, which wasn't tested, is probably that real samples are off stoichiometry, and diffuse by clusters of defects or along boundaries. So diffusion in a real film may be many decades faster. The barrier wasn't checked apart from the other terms. In tests, a final mesh 1.6 times as dense moved 9 barriers by 0.01 eV on average (0.4% of their size, and 0.03 eV at most), and 21 vacancies' formation energies by 0.03 eV on average (1.4% of their size, and 0.13 eV at most). Cells of twice the size moved 14 barriers by 0.09 eV on average (3.0% of their size, and 0.39 eV at most), and 12 vacancies' formation energies by 0.07 eV on average (2.3% of their size, and 0.29 eV at most). VASP in our DFT code's place moved 7 barriers by 0.01 eV on average (0.3% of their size, and 0.02 eV at most), and 4 vacancies' formation energies by 0.01 eV on average (0.3% of their size, and 0.02 eV at most). The search can miss a lower path or form. Of 53 routes that a test searched again, twice as hard and with other potentials, 4 ended with a saddle or a resting form over 0.1 eV lower, and 2 with one that much higher, by up to 23% of the barrier. Binding energies are less sure in proportion. The denser mesh moved 7 of them by 0.03 eV on average (9% of their size, and 0.06 eV at most), and the larger cells moved 10 by 0.04 eV (10%, and 0.14 eV at most).", "doubts": ["Some of these results are doubtful; see the notes after them."], "host": {"name": "ε-TaN", "structure": "the hexagonal ε phase", "space_group": "P-62m (189)", "r²SCAN lattice constants, Å": [5.201, 5.201, 2.909], "r²SCAN bulk modulus, GPa": 324, "supercell": "270 sites, at least 14.55 Å from their images", "formation energy, eV per atom": {"r²SCAN": -1.35, "PBEsol": -1.34, "RPBE": -0.98, "optB86b-vdW": -1.34}, "r²SCAN mean Bader charges, e": {"Ta": 1.72, "N": -1.72}, "r²SCAN chemical potentials, in eV from the pure elements'": {"Ta-rich": {"Ta": 0.0, "N": -2.7}, "N-rich": {"Ta": -2.7, "N": 0.0}}}, "values": {"migration barrier, eV": {"r²SCAN": 4.0, "PBEsol": 4.2, "RPBE": 3.72, "optB86b-vdW": 4.08}, "vacancy's formation energy, eV": {"against pure Ta": {"r²SCAN": 2.78, "PBEsol": 2.95, "RPBE": 2.15, "optB86b-vdW": 2.82}, "Ta-rich": {"r²SCAN": 2.78, "PBEsol": 2.95, "RPBE": 2.15, "optB86b-vdW": 2.82}, "N-rich": {"r²SCAN": 0.08, "PBEsol": 0.26, "RPBE": 0.19, "optB86b-vdW": 0.14}}, "activation energy with equilibrium vacancies, eV": {"Ta-rich": {"r²SCAN": 7.07, "PBEsol": 7.48, "RPBE": 6.16, "optB86b-vdW": 7.22}, "N-rich": {"r²SCAN": 4.37, "PBEsol": 4.79, "RPBE": 4.2, "optB86b-vdW": 4.54}}, "binding energy of the lowest pair, eV": {"r²SCAN": -0.29, "PBEsol": -0.33, "RPBE": -0.29, "optB86b-vdW": -0.32}, "activation energy at a fixed concentration of vacancies, eV": {"r²SCAN": 4.29, "PBEsol": 4.53, "RPBE": 4.01, "optB86b-vdW": 4.4}, "the path's highest hop that moves the guest": {"in which": "the guest moves 1.89 Å", "its top over the lowest pair, eV": {"r²SCAN": 1.17, "PBEsol": 0.86, "RPBE": 1.09, "optB86b-vdW": 0.92}}, "directions": "That barrier is for travel along [0 0 1] or any equivalent. A vacancy that goes further than 6.1 Å from the guest wasn't tried, and might open more directions at that barrier.", "migration barrier within the (0 0 1) plane or any equivalent (an upper bound), eV": {"r²SCAN": 5.39, "PBEsol": 5.35, "RPBE": 4.85, "optB86b-vdW": 5.13}, "migration barrier in all three dimensions (an upper bound), eV": {"r²SCAN": 5.63, "PBEsol": 5.58, "RPBE": 5.34, "optB86b-vdW": 5.49}, "agreement": "r²SCAN, PBEsol, RPBE and optB86b-vdW put the migration barrier from 3.72 to 4.20 eV, a spread of 12% of r²SCAN's value."}, "rates": {"about": "Each is log₁₀ of a rate in s⁻¹, as ν exp(−E/kT) with that functional's energy. ν is 3.8 THz, the frequency in a sine-shaped well of the limiting hop's r²SCAN height, length and mass. That leaves out the entropy and the number of equivalent hops, which can add two or more decades, and an error of 0.1 eV is 0.75 decades at 400 °C.", "one pair's passages over the highest saddle": {"100 °C": {"r²SCAN": -41.4, "PBEsol": -44.1, "RPBE": -37.7, "optB86b-vdW": -42.5}, "400 °C": {"r²SCAN": -17.3, "PBEsol": -18.8, "RPBE": -15.3, "optB86b-vdW": -18.0}, "800 °C": {"r²SCAN": -6.2, "PBEsol": -7.1, "RPBE": -4.9, "optB86b-vdW": -6.6}}}, "the lowest form, in r²SCAN": {"form": "The guest is on a site of Ta, 0.17 Å from its centre. Empty site: Ta (3.2 Å from the guest).", "guest's nearest atoms' distances, Å": {"N": [2.01, 2.22, 2.25]}, "guest's Bader charge, e": 0.56, "guest's Bader volume, Å³": 15.2, "guest's moment, μB": 0.0, "relaxation volume, Å³": -2.4, "atoms around the guest (x y z from it, Å)": "N -1.08 -1.70 0.01; N -1.00 1.98 -0.04; N 2.24 0.14 -0.04; Ta 0.06 0.15 2.84; Ta 0.03 0.15 -2.94; N 1.70 -2.54 0.01; N -3.10 0.16 -0.04; Ta 0.06 -2.87 1.31; Ta -2.48 -1.38 -1.48; Ta -2.57 -1.36 1.42; N 1.64 2.88 -0.04; Ta 2.71 -1.35 1.42; Ta 2.66 -1.41 -1.47; Ta -2.55 1.67 1.41; Ta -2.55 1.67 -1.49; N -0.96 -1.62 2.83; Ta 2.68 1.65 1.40; Ta 0.06 3.17 1.41; Ta 2.69 1.65 -1.48; Ta 0.06 3.17 -1.49"}, "the highest saddle, in r²SCAN": {"on a hop in which": "an atom of Ta moves 2.7 Å", "that atom's nearest atoms' distances, Å": {"N": [1.9, 1.9, 1.93]}, "guest's nearest atoms' distances, Å": {"N": [1.9, 1.95, 1.99]}, "guest's Bader charge, e": 0.96, "guest's Bader volume, Å³": 12.3, "guest's moment, μB": 0.0, "relaxation volume, Å³": 5.3, "atoms around the guest (x y z from it, Å)": "N -1.10 -1.42 0.62; N -1.02 1.57 0.54; N 1.91 -0.11 0.55; Ta -0.07 -0.11 -2.51; Ta -0.05 2.91 -0.94; Ta 2.56 1.40 -0.93; N 1.52 2.63 0.52; Ta -0.12 -3.07 0.44; N 1.98 -0.10 -2.39; N -1.08 1.67 -2.41; Ta -2.67 1.41 -0.94; Ta 2.57 -1.62 -0.97; Ta -2.62 -1.57 -0.93; N -1.11 -1.83 -2.45; N -3.25 -0.06 0.52; N 1.76 -2.81 0.53"}, "path": {"about": "Energies here are r²SCAN's with the quicker settings, over form A, which is the lowest with the final ones. These hops can be repeated without end, and each round advances the guest by 2.91 Å along [0 0 1] on average.", "forms": {"A": {"energy, eV": 0.0, "form": "The guest is on a site of Ta, 0.17 Å from its centre. Empty site: Ta (3.2 Å from the guest)."}, "B": {"energy, eV": 0.56, "form": "The guest is on a site of Ta, 0.43 Å from its centre. Empty site: Ta (3.3 Å from the guest)."}, "C": {"energy, eV": 0.92, "form": "The guest lies off the sites, 1.47 Å from the nearest. Empty sites: Ta (1.5 Å from the guest), Ta (1.5 Å from the guest)."}, "D": {"energy, eV": 0.12, "form": "The guest is on a site of Ta, 0.48 Å from its centre. Empty site: Ta (3.1 Å from the guest)."}}, "hops": [{"from": "A", "to": "B", "in which": "an atom of Ta moves 3.33 Å", "top, eV": 3.61}, {"from": "B", "to": "C", "in which": "the guest moves 1.89 Å", "top, eV": 1.16}, {"from": "C", "to": "B", "in which": "the guest moves 1.89 Å", "top, eV": 1.16}, {"from": "B", "to": "A", "in which": "an atom of Ta moves 3.33 Å", "top, eV": 3.61}, {"from": "A", "to": "D", "in which": "an atom of Ta moves 2.7 Å", "top, eV": 4.02}, {"from": "D", "to": "A", "in which": "the guest moves 0.51 Å", "top, eV": 0.18}]}, "notes_on_the_results": {"doubts": ["The final run for the highest saddle fell 0.05 eV into another electronic or magnetic state, and the atoms weren't relaxed again.", "The final run for another saddle fell 0.06 eV into another electronic or magnetic state, and the atoms weren't relaxed again."]}, "run_times": ["r²SCAN relaxation of the perfect supercell, in our DFT code (270 atoms): 568 s on 16 vCPUs (AMD EPYC).", "r²SCAN single points at the full cutoff, on the fine mesh with a search for lower electronic states, and on the coarse mesh, in our DFT code, 2 runs (269 to 270 atoms): 63 to 91 s each on one H200.", "single points in PBEsol, RPBE, optB86b-vdW, in our DFT code, 3 runs (269 to 270 atoms): 1,193 to 1,600 s each on 8 vCPUs (AMD EPYC, Intel Xeon).", "relaxations of a reference crystal or molecule in each functional, in our DFT code, 8 runs (1 to 8 atoms): 5 to 84 s each on 8 vCPUs (AMD EPYC, Intel Xeon).", "a search for forms and paths with the learned potential PET-OMat-S 1.0, which only proposes structures (269 atoms): 4,468 s on 8 vCPUs (Intel Xeon).", "a stretch of the search for the lowest path, which is many r²SCAN relaxations and elastic bands, in our DFT code, 5 runs (269 atoms): 2,961 to 4,221 s each on 16 vCPUs (AMD EPYC, Intel Xeon).", "a stretch of the search for the lowest path, which is many r²SCAN relaxations and elastic bands, in our DFT code (269 atoms): 1,843 s on one H100.", "r²SCAN single points at the full cutoff, on the fine mesh with a search for lower electronic states, and on the coarse mesh, in our DFT code, 9 runs (269 to 270 atoms): 79 to 152 s each on one H100.", "single points in PBEsol, RPBE, optB86b-vdW, in our DFT code (269 atoms): 296 s on one H100.", "a search for single sites' forms with the learned potential PET-OMat-S 1.0, which only proposes structures, 2 runs (269 to 270 atoms): 580 to 2,452 s each on 4 vCPUs (AMD EPYC, Intel Xeon).", "r²SCAN relaxations of one site, in our DFT code, 2 runs (269 to 270 atoms): 1,271 to 1,953 s each on 8 vCPUs (AMD EPYC)."]}